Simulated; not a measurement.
{"formula": "Rb2NpI2Br4", "space_group": "I4/mmm", "property": "relaxed structure and formation energy", "method": {"name": "r²SCAN+U (U = 1 eV on Np)", "program": "dft", "known_error": "On 18 oxides and halides of Np and Pu in our tests, each left out of the fit of its elements' energies, it missed measured formation enthalpies by 0.04 eV per atom on average, but, partly against estimated enthalpies, it put some halides 0.05 to 0.27 too low."}, "notes": ["A learned potential took the relaxation's first steps, and DFT finished it. No distortion of lower symmetry was looked for, except any that an order of spins or orbitals brings, so the crystal may be unstable against one.", "The values with spin–orbit coupling rest on a further run, with no atom moved and the spins started along c. All the others leave it out.", "The hull is built from a list of measured and predicted phases of these elements, in the same method. Most of those were relaxed by a learned potential and then loosely by DFT, which in a few left the potential's cell as it was.", "The energies of the metals with a U, and of O₂, F₂ and Cl₂, each have a shift that is fitted to measured formation enthalpies.", "In our tests on halides, partly against estimated enthalpies, the method favoured trivalent Np too much, by up to 0.25 eV per atom, which bears on the energy above the hull.", "The formation energy is relative to bcc Rb, Np's fitted energy, solid I₂ and solid Br₂.", "Our list of phases has no other structure of this formula, so none was compared.", "The moments on neptunium are the spins alone, without the orbital moment, which opposes the spin and is usually as large or larger. The real moments on neptunium, and their order, may be quite different, or they may vanish.", "Neptunium has no stable isotope, so this crystal is radioactive.", "Its gap is called direct or indirect in the zone of the magnetic cell, which is twice as large as the crystal's primitive cell and folds its bands.", "The formation energy isn't corrected for spin–orbit coupling.", "In our tests on NpO₂ and PuO₂, the gap in r²SCAN+U was 0.9 to 1.4 eV too narrow (against the measured gaps in McCleskey et al., J. Appl. Phys. 113, 013515, 2013).", "With spin–orbit coupling a gap in r²SCAN+U is usually too narrow, so it needn't be nearer the real one than the gap without.", "r²SCAN+U can choose the wrong magnetic order, or give one to a crystal that really has none."], "caution": "Some of these results are doubtful; see the notes after them.", "structure": {"cell": {"a": 7.884, "c": 11.739}, "sites": [["Rb", "4d", 0, 0.5, 0.25], ["Np", "2a", 0, 0, 0], ["I", "4e", 0, 0, 0.2571], ["Br", "8h", 0.2469, 0.2469, 0]], "relaxed_in": "r²SCAN+U (U = 1 eV on Np)", "before_relaxation": {"source": "a calculated one from the Alexandria database", "space_group": "I4/mmm", "cell": {"a": 8.013, "c": 11.846}, "sites": [["Rb", "4d", 0, 0.5, 0.25], ["Np", "2a", 0, 0, 0], ["I", "4e", 0, 0, 0.2555], ["Br", "8h", 0.2434, 0.2434, 0]]}}, "values": {"formation_energy_eV_per_atom": -1.712, "energy_above_hull_meV_per_atom": 31, "band_gap_eV": 1.91, "gap_is_direct": false, "least_direct_gap_eV": 1.93, "density_g_per_cm3": 4.47, "volume_Å3_per_atom": 40.53, "magnetic_order": "antiferromagnetic", "kind_of_order_is_decided_in_this_method": true, "net_moment_μB_per_formula_unit": 0.0, "band_gap_with_spin_orbit_eV": 1.71, "dimensions_of_bonding": 3, "is_polar": false, "nearest_neighbours_Å": {"Np–Br": 2.75, "Np–I": 3.02, "Rb–I": 3.94}, "neighbours": {"Rb": "4 I at 3.94 Å and 8 Br at 4.05 Å [RbI₄Br₈ cuboctahedron]", "Np": "4 Br at 2.75 Å and 2 I at 3.02 Å [NpBr₄I₂ octahedron]", "I": "1 Np at 3.02 Å and 4 Rb at 3.94 Å", "Br": "1 Np at 2.75 Å and 4 Rb at 4.05 Å"}, "lowest_mixture_of_other_formulas": [{"formula": "Rb2NpBr5", "space_group": "Pnma", "share_of_atoms": 0.578, "formation_energy_eV_per_atom": -2.038, "structure_is_by_analogy": true}, {"formula": "RbI3", "space_group": "Pnma", "share_of_atoms": 0.222, "formation_energy_eV_per_atom": -0.909, "structure_is_from": "the Materials Project"}, {"formula": "NpBr3", "space_group": "P6_3/m", "share_of_atoms": 0.111, "formation_energy_eV_per_atom": -1.975, "structure_is_from": "the Materials Project"}, {"formula": "Rb2NpI5", "space_group": "Pnma", "share_of_atoms": 0.089, "formation_energy_eV_per_atom": -1.625, "structure_is_from": "Alexandria"}], "energy_above_that_mixture_meV_per_atom": 31}, "notes_on_the_results": {"notes": ["The spins lie 7.9 Å or more apart and hardly couple, so they would be paramagnetic at all but the lowest temperatures.", "Occupations of the f shells' natural orbitals, out of 1 for each spin, with U = 1 eV on Np: Np, majority 1.00 × 3, 0.18, 0.17 × 2, 0.00 and minority 0.10 × 2, 0.09, 0.03, 0.02 × 2, 0.00. These 5f orbitals are found without spin–orbit coupling, which would mix them, so the real states are combinations of them.", "The electrons with a U may settle in several states, and this is the lowest that a search found in this cell."]}, "run_times": {"relaxation_and_ground_state": ["The learned potential PET-OMat, first guess at the structure, which DFT may not use (9 atoms): 6 s on 4 vCPUs (AMD EPYC).", "r²SCAN+U single point, 9 runs (spin-polarised): from 26 s (9 atoms, 16 k-points, light settings) to 2.0 min (18 atoms, 8 k-points, light settings) on 4 vCPUs (Intel Xeon), summing to 7.1 min.", "r²SCAN+U search for the lowest filling of the orbitals, 2 runs (spin-polarised, light settings): 38 s (18 atoms, 4 k-points) and 1.9 min (9 atoms, 2×2×2 k-mesh) on 4 vCPUs (Intel Xeon).", "r²SCAN+U relaxation (9 atoms, 3×3×3 k-mesh, spin-polarised, 9 steps): 3.1 min on 4 vCPUs (Intel Xeon).", "r²SCAN+U relaxation, 3 runs (spin-polarised, 2 steps): from 14 s (9 atoms, 5×5×5 k-mesh) to 56 s (18 atoms, 64 k-points) on 16 vCPUs, summing to 99 s.", "r²SCAN+U single point with band energies, 3 runs (18 atoms, spin-polarised): from 12 s (8 k-points, bands at 10 k-points) to 65 s (64 k-points, bands at 26 k-points) on 16 vCPUs, summing to 98 s.", "r²SCAN+U+SOC single point with band energies, 2 runs (18 atoms, 8 k-points): 2.9 min (bands at 10 k-points) and 7.8 min (with a search for the band edges over many further k-points) on 16 vCPUs.", "Together these used 4.6 vCPU-hours."]}}